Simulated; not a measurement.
{"formula": "MnIr2", "space_group": "Pnma", "property": "Bader charges", "method": {"name": "r²SCAN, with Bader's analysis of the density", "program": "our DFT code", "known_error": "In our tests on over 100 crystals, our DFT code's and VASP's mean charges of an element differed by 0.01 e in the median, and by about 0.3 e at most, in perchlorates, where our DFT code's match a calculation with all the electrons."}, "notes": ["A Bader charge is not an oxidation state: in a salt it's usually smaller, and in an alloy it also counts how the atoms share the space.", "Our own script averages the atoms' charges, and gives any maximum of the density on a bond between two like atoms of a non-metal or metalloid to those atoms.", "Electrons between the atoms, as in an electride, count as an atom's unless the density has a maximum there.", "The values leave out spin–orbit coupling.", "The remaining notes are on the crystal's structure and ground state.", "A non-collinear magnetic order, of which none was calculated, may be lower.", "r²SCAN can give a metal moments that are too large, or that the real one lacks, and can choose the wrong order.", "r²SCAN's large moments on Mn made several metals' volumes over 5% too large in our tests."], "values": {"mean_charges_e": {"Mn": 0.88, "Ir": -0.44}, "mean_basin_volumes_Å3": {"Mn": 9.4, "Ir": 16.0}}, "structure": {"cell": {"a": 4.737, "b": 4.341, "c": 8.071}, "sites": [["Mn", "4c", 0.1616, 0.25, 0.1649], ["Ir", "4c", 0.1649, 0.25, 0.834], ["Ir", "4c", 0.1616, 0.25, 0.4956]], "relaxed_in": "r²SCAN", "starting_structure": "a calculated one from the Alexandria database"}, "ground_state": {"method": "r²SCAN", "program": "our DFT code", "energy_above_hull_meV_per_atom": 79, "magnetic_order": "antiferromagnetic"}, "run_times": {"this_property": ["Our DFT code, r²SCAN single point with Bader charges (12 atoms, 540 k-points, spin-polarised): 64 s on 16 vCPUs (AMD EPYC)."]}}